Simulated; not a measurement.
{"formula": "C12H9F3N2Si", "space_group": "P-1", "property": "refractive index and optical absorption", "method": {"name": "r²SCAN+rVV10 by independent particles, moved to HSE06's gap, without excitons, local fields, phonons or spin–orbit coupling", "program": "dft", "known_error": "In our tests on three crystals of molecules or rare-gas atoms the refractive index was 6 to 9% too high, partly because their relaxed cells are denser than the measured ones."}, "notes": ["Local fields, which are strong in a molecule or a molecular ion, would lower the index most along its bonds, and can halve the birefringence.", "The onsets rest on HSE06's gap, which is too narrow in such crystals, and leave out excitons, which lower a real edge and so take back much of that error, or reverse it. In our two tests, that gap lay 0.3 and 0.4 eV above the measured edge of absorption.", "Coordinates of k are in the reciprocal axes of the conventional cell."], "caution": "The crystal's structure or ground state is in some doubt; see the notes after the results.", "structure": {"cell": {"a": 7.782, "b": 8.293, "c": 9, "alpha": 78.97, "beta": 70.71, "gamma": 84.13}, "sites": [["N", "2i", 0.1133, 0.3303, 0.1336], ["N", "2i", 0.1666, 0.4727, 0.1198], ["H", "2i", 0.08, 0.4269, 0.4066], ["H", "2i", 0.0916, 0.9244, 0.8025], ["H", "2i", 0.1168, 0.697, 0.3242], ["H", "2i", 0.2943, 0.0418, 0.5382], ["H", "2i", 0.3073, 0.9282, 0.2975], ["H", "2i", 0.3118, 0.7612, 0.0248], ["H", "2i", 0.3736, 0.3275, 0.4458], ["H", "2i", 0.5083, 0.3932, 0.6184], ["H", "2i", 0.4698, 0.1435, 0.2433], ["Si", "2i", 0.2374, 0.2148, 0.9225], ["C", "2i", -0.0021, 0.7383, 0.7137], ["C", "2i", 0.0048, 0.674, 0.5785], ["C", "2i", 0.0988, 0.8737, 0.6984], ["C", "2i", 0.1145, 0.7436, 0.4297], ["C", "2i", 0.2126, 0.9396, 0.5485], ["C", "2i", 0.2206, 0.8755, 0.4146], ["C", "2i", 0.2878, 0.5261, 0.9676], ["C", "2i", 0.3394, 0.4192, 0.8557], ["C", "2i", 0.3559, 0.6823, 0.935], ["C", "2i", 0.4626, 0.4737, 0.7068], ["C", "2i", 0.4781, 0.7344, 0.7847], ["C", "2i", 0.469, 0.369, 0.3287], ["F", "2i", 0.0344, 0.1901, 0.9278], ["F", "2i", 0.3048, 0.0752, 0.0429], ["F", "2i", 0.3403, 0.1365, 0.7614]], "relaxed_in": "r²SCAN+rVV10", "starting_structure": "a measured one from the Crystallography Open Database"}, "values": {"refractive_index_at_long_wavelengths": 1.92, "electronic_permittivity": 3.68, "refractive_index_at_589_nm": 2.18, "refractive_index_at_589_nm_by_polarisation": {"at 31° from a": 1.55, "at 37° from b": 1.9, "at 59° from c": 2.88}, "birefringence_at_long_wavelengths": 0.808, "birefringence_at_589_nm": 1.327, "abbe_number": null, "onset_of_direct_absorption_at_1_per_μm_eV": 2.52, "onset_above_band_gap_eV": 0.12, "onset_of_direct_absorption_at_10_per_μm_eV": 2.54, "direct_absorption_at_589_nm_per_μm": 0, "efficiency_of_an_ideal_solar_cell_0.5_μm_thick_by_direct_absorption_percent": 11.5}, "ground_state": {"method": "r²SCAN+rVV10", "program": "dft", "energy_above_hull_meV_per_atom": 273, "magnetic_order": "none"}, "notes_on_the_results": {"notes": ["Every transition is moved up by 0.67 eV, which makes the least direct gap 2.52 eV, as in HSE06. The band gap in HSE06 is 2.40 eV, and without phonons nothing is absorbed between the two.", "The transition across r²SCAN+rVV10's least direct gap, at the zone-boundary point k = (0.5, 0.5, 0.5), is allowed: its Kane energy 2|p|²/m is 1.12 eV, as a mean over polarisations.", "Some polarisation reaches 1 per μm at 2.52 eV, and at 2.99 eV all of them do, a spread of 0.47 eV. The first polarisation lies at 57° from a and the last at 38° from c, 83° apart.", "Up to 10 eV, the mean ε₂, smoothed by 0.1 eV, has peaks of 4.2 at 2.7 eV, 3.8 at 3.1 eV and 3.9 at 6.4 eV.", "The mean index rises by 0.9388 from 656 to 486 nm, for an Abbe number of 1.3, which doesn't count, since the crystal absorbs at or near those wavelengths.", "Sunlight (AM1.5G) offers 7.5 mA/cm² above the band gap of 2.40 eV, of which a film 500 nm thick on a mirror, with no reflection at its front, absorbs 6.0 by direct transitions. With only the radiative loss of a perfect absorber with that gap, a film's efficiency would be 11.5%.", "The remaining notes are on the crystal's structure and ground state.", "Its volume ends 10% smaller than in the measured structure from which it began. The calculation leaves out thermal and zero-point expansion.", "In our tests on crystals of molecules, so narrow a gap in r²SCAN+rVV10 was typically 25 to 40% narrower than HSE06's, which may itself be too narrow."]}, "run_times": {"this_property": ["HSE06 single point with band energies (54 atoms, 3×3×3 k-mesh, bands at 7 k-points): 46 s on 32 vCPUs (Intel Xeon).", "r²SCAN+rVV10 single point with independent-particle optics (54 atoms, 36 k-points, 18-point k-mesh for the optics, 223 bands, k·p interpolation between the k-points): 58 s on 16 vCPUs (Intel Xeon).", "r²SCAN+rVV10 single point with independent-particle optics (54 atoms, 36 k-points, 1 k-point for the optics, 70 empty bands): 33 s on 16 vCPUs (Intel Xeon).", "Together these used 49 vCPU-minutes."]}}